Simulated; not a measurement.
{"formula": "NaAg3HfSe4", "space_group": "P-43m", "property": "lattice thermal conductivity", "of": {"temperature_K": 300}, "method": {"name": "the phonons' Boltzmann equation with three-phonon, four-phonon and isotope scattering, and wave-like tunnelling between branches, on forces from r²SCAN+rVV10", "program": "The DFT code, phono3py 4.13 and FourPhonon 1.3, with our own scripts for the force constants", "known_error": "In our test of r²SCAN near 300 K on 7 crystals with such strongly damped phonons, it was typically a factor of 1.4 from the measured value, and mostly too low."}, "notes": ["The crystal is taken as perfectly ordered, and any mixing of its elements on one kind of site, as in a solid solution, would usually lower the conductivity, and greatly if their masses differ widely.", "The conductivity is a mean over directions, for the perfect lattice as it is at 0 K, whether or not that survives to this temperature.", "The force constants were fitted to the forces in 72 randomly displaced supercells, with Born charges found by perturbation theory with r²SCAN.", "The strongest bonds set the cubic forces' share, which says little of a loosely held atom.", "The carriers' medians are weighted by the heat that each mode carries, and that of the free path needn't be the product of the other two. These medians follow whichever modes still carry the heat, so more scattering can raise them.", "Branches are counted from the lowest at each wavevector.", "The phonons' mesh has 1,331 wavevectors, and a listed mode's share of the heat is that of all its equivalent wavevectors together. The modes nearest Γ also stand for the longer waves that the mesh misses, so their shares, and those of the lowest frequencies, depend on the mesh. The four-phonon rates are sampled at random, so the lifetime and share of a mode that is scattered mostly that way can be far off.", "Tunnelling between branches is in the conductivity, and is left out of the shares of the heat and of the medians.", "Wavevectors q are in the reciprocal axes of the conventional cell.", "The values leave out spin–orbit coupling.", "The remaining notes are on the crystal's structure and ground state.", "r²SCAN+rVV10 puts Cu's and Ag's filled d levels too high, so such a compound's gap is typically 0.6 to 1.1 eV too narrow, and can close."], "caution": "Some of these results are doubtful; see the notes after them.", "values": {"conductivity_W_per_m_K": 0.59, "isotopically_pure_conductivity_W_per_m_K": 0.59, "conductivity_in_100_nm_grains_W_per_m_K": 0.49, "frequency_below_which_heat_is_carried_in_100_nm_grains_cm-1": {"50%": 21, "90%": 79}, "percent_of_heat_by_the_lowest_three_branches_in_100_nm_grains": 59, "lattice_thermal_diffusivity_mm2_per_s": 0.4, "isochoric_heat_capacity_MJ_per_m3_K": 1.47, "heat_carriers": {"median_free_path_nm": 7.2, "median_speed_km_per_s": 1.1, "median_lifetime_ps": 6.6, "percent_of_heat_capacity_that_carries_half_the_heat": 1.1}, "frequency_below_which_heat_is_carried_cm-1": {"50%": 18, "90%": 75}, "percent_of_heat_by_frequency_cm-1": {"0 to 10": 12, "10 to 20": 45, "20 to 30": 10, "30 to 40": 10, "40 to 50": 9, "50 to 60": 2, "60 to 70": 0, "70 to 80": 3, "80 to 90": 4, "over 90": 4}, "percent_of_heat_by_branch": {"1": 25, "2": 27, "3": 16, "4": 5, "5": 10, "6": 8, "7 to 27": 11}, "modes_that_carry_the_most_heat": [{"branch": 3, "at": "q = (1/11, 0, 0)", "equivalent_wavevectors": 6, "frequency_cm-1": 15, "speed_km_per_s": 3.0, "lifetime_ps": 37, "percent_of_heat": 10.2}, {"branch": 1, "at": "q = (1/11, 1/11, 0)", "equivalent_wavevectors": 12, "frequency_cm-1": 7, "speed_km_per_s": 1.1, "lifetime_ps": 84, "percent_of_heat": 5.1}, {"branch": 2, "at": "q = (1/11, 1/11, 0)", "equivalent_wavevectors": 12, "frequency_cm-1": 11, "speed_km_per_s": 1.6, "lifetime_ps": 38, "percent_of_heat": 4.6}, {"branch": 2, "at": "q = (2/11, 1/11, 0)", "equivalent_wavevectors": 24, "frequency_cm-1": 14, "speed_km_per_s": 1.7, "lifetime_ps": 18, "percent_of_heat": 4.2}, {"branch": 3, "at": "q = (1/11, 1/11, 0)", "equivalent_wavevectors": 12, "frequency_cm-1": 19, "speed_km_per_s": 2.5, "lifetime_ps": 8.1, "percent_of_heat": 2.8}, {"branch": 2, "at": "q = (1/11, 0, 0)", "equivalent_wavevectors": 6, "frequency_cm-1": 5, "speed_km_per_s": 0.91, "lifetime_ps": 120, "percent_of_heat": 2.8}, {"branch": 1, "at": "q = (1/11, 0, 0)", "equivalent_wavevectors": 6, "frequency_cm-1": 5, "speed_km_per_s": 0.91, "lifetime_ps": 120, "percent_of_heat": 2.8}, {"branch": 1, "at": "q = (2/11, 1/11, 0)", "equivalent_wavevectors": 24, "frequency_cm-1": 11, "speed_km_per_s": 1.1, "lifetime_ps": 28, "percent_of_heat": 2.4}], "heat_capacity_weighted_anharmonic_linewidth_percent_of_frequency": 6.4, "that_linewidth_without_four_phonon_scattering_percent": 3.4, "cubic_forces_at_classical_thermal_displacements_percent_of_harmonic": 22, "four_phonon_percent_of_heat_carrying_phonons_scattering": 42, "tunnelling_percent_of_conductivity": 18}, "structure": {"cell": {"a": 6.258}, "sites": [["Na", "1a", 0, 0, 0], ["Ag", "3c", 0, 0.5, 0.5], ["Hf", "1b", 0.5, 0.5, 0.5], ["Se", "4e", 0.2659, 0.2659, 0.2659]], "relaxed_in": "r²SCAN+rVV10", "starting_structure": "a calculated one from the Open Quantum Materials Database"}, "ground_state": {"method": "r²SCAN+rVV10", "program": "dft", "energy_above_hull_meV_per_atom": 71, "magnetic_order": "none"}, "notes_on_the_results": {"notes": ["The conductivity would be 88% higher without four-phonon scattering, and 2% lower in the relaxation-time approximation. The rise without four-phonon scattering is more than those collisions' share suggests, partly since it rests on modes with little other scattering, which are sampled coarsely.", "Our own correction for the longest sound waves, which phono3py's mesh samples poorly, gives 10% of the conductivity.", "The grains' walls are taken to scatter every phonon. The conductivity in grains includes 0.11 W/(m K) of tunnelling, which was calculated again with the walls' scattering added to the modes' widths.", "Tunnelling isn't calculated again for the mean values without four-phonon scattering and with one isotope of each element, but is held at 0.11 W/(m K).", "By the fitted force constants, the lowest optical mode at Γ is 28 cm⁻¹, with 75% of its kinetic energy on Ag and 25% on Se; and the lowest mode of the waves that double the cell, at M, is 7 cm⁻¹, with 67% of its kinetic energy on Ag and 33% on Se. Under 40 cm⁻¹ the fit can be off by tens of cm⁻¹, and can hide a weak instability. A mode can be low because its atoms are heavy, so these shares needn't show which atom is held most loosely.", "At 300 K its phonons are strongly damped. Heat then also shifts their frequencies, which is left out, and can change the value by a third or more.", "In its harmonic spectrum, by frozen waves, a mode at Γ or on the zone's boundary is too soft, beside the calculation's noise, to be sure of its frequency or that it's real."]}, "run_times": {"this_property": ["Drawing of randomly displaced supercells: 1 s on 4 vCPUs (AMD EPYC).", "r²SCAN+rVV10 single point, 64 runs: from 6 s (36 atoms, 2×2×2 k-mesh) to 49 s (45 atoms, 18 k-points) on 16 vCPUs, summing to 17 min.", "r²SCAN+rVV10 single point, 12 runs (27 atoms): from 14 s (2×2×2 k-mesh) to 18 s (9 k-points) on 4 vCPUs (AMD EPYC), summing to 3.1 min.", "r²SCAN DFPT permittivity and Born charges with their ground state (9 atoms, 54 k-points, further k-points of its own for the field's response): 21 s on 4 vCPUs (AMD EPYC).", "phono3py and FourPhonon, phonon Boltzmann transport with three-phonon scattering and randomly sampled four-phonon processes, after a fit of force constants to given forces (9 atoms, 1,331 three-phonon q-points): 68 s on 16 vCPUs (AMD EPYC).", "Together these used 5.0 vCPU-hours."]}}